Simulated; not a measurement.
{"formula": "HfMn3", "space_group": "P3m1", "property": "magnetic moments under pressure", "method": {"name": "r²SCAN, from cells of slightly less and more volume with the shape and atoms relaxed, at 0 K", "program": "dft", "known_error": "In our tests of r²SCAN on three strongly magnetic metals, the net moment's fall with pressure was within 12% of the measured one in two of them, but three times too small in YFe₂, and in 29 crystals whose d ln m/d ln V was 1 or more, another meta-GGA found no magnetic order in half, and typically differed by a factor of two in the rest."}, "notes": ["r²SCAN can give V, Cr or Mn moments that are too large, or that the real metal lacks, and may then make it far too soft. In one test, on ten metals in which a third or more of the atoms were of those elements and had at least 1 μB, three bulk moduli were 24 to 43% below the measured ones, and the rest within 18%.", "The values leave out spin–orbit coupling.", "The remaining notes are on the crystal's structure and ground state.", "r²SCAN can give a metal moments that are too large, or that the real one lacks, and can choose the wrong order.", "r²SCAN's large moments on Mn made several metals' volumes over 5% too large in our tests."], "caution": "The crystal's structure or ground state is in some doubt; see the notes after the results.", "structure": {"cell": {"a": 5.133, "c": 8.184}, "sites": [["Hf", "1a", 0, 0, 0], ["Hf", "1a", 0, 0, 0.3658], ["Hf", "1b", "1/3", "2/3", 0.5103], ["Mn", "1b", "1/3", "2/3", 0.8744], ["Mn", "1c", "2/3", "1/3", 0.436], ["Mn", "1c", "2/3", "1/3", 0.9343], ["Mn", "3d", 0.4955, 0.5045, 0.1866], ["Mn", "3d", 0.8382, 0.1618, 0.6871]], "relaxed_in": "r²SCAN", "starting_structure": "a calculated one, made by putting other elements into a structure from the Materials Project or the Crystallography Open Database and relaxing it with the learned potential PET-OMat"}, "values": {"log_moment_slope_with_log_volume": 1.26, "hydrostatic_bulk_modulus_GPa": 81.4}, "ground_state": {"method": "r²SCAN", "program": "dft", "energy_above_hull_meV_per_atom": 36, "magnetic_order": "antiferromagnetic"}, "notes_on_the_results": {"notes": ["With 2% less and more volume (steps of 0.02 in ln V), and the shape and atoms relaxed, in the same magnetic order, the pressure changes by +1.68 and −1.58 GPa, which is a bulk modulus of 81.4 GPa. Each 1% of volume changes a by 0.33% and c by 0.33%.", "The integral of the spin density's size, which is 2.70 μB per atom, changes by −2.59% when squeezed and by +2.43% when stretched, so d ln m/d ln V is 1.26.", "The remaining notes are on the crystal's structure and ground state.", "In its magnetic order, a distortion strains the crystal by up to 1.2% and shifts atoms by up to 0.07 Å, which is averaged out in the structure that is given."]}, "run_times": {"this_property": ["r²SCAN relaxation in a fixed cell, 7 runs (24 atoms, 240 k-points, spin-polarised): from 2.9 min (3 steps) to 10 min (6 steps) on 16 vCPUs, summing to 45 min."]}}